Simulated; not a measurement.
{"formula": "NiRh3Pt4", "space_group": "I4/mmm", "property": "plasma frequency and Fermi velocity", "method": {"name": "r²SCAN", "program": "The DFT code and BoltzTraP2 26.3.1", "known_error": "In our tests on 28 metals, its plasma frequencies missed the measured ones by 13% in the median and were mostly too high, most of all in the magnets Fe and FeSn, at 1.7 and 2.6 times the measured."}, "notes": ["BoltzTraP2 interpolated the bands from 9198 irreducible k-points. The sums over the Fermi surface are at 300 K, without spin–orbit coupling. The plasma frequency is Drude's, unscreened. All electrons are taken to have one mean free path λ, which isn't calculated. Correlations that make electrons heavier are left out.", "These are the figures of the magnetic order that is given, and can change much with that order.", "The remaining notes are on the crystal's structure and ground state.", "The magnetic orders were compared without spin–orbit coupling, which is strong on Rh, and can change which is lowest.", "r²SCAN can give a metal moments that are too large, or that the real one lacks, and can choose the wrong order."], "values": {"plasma_frequency_eV": 6.18, "rms_fermi_velocity_1e5_m_per_s": 4.14, "resistivity_times_mean_free_path_1e-16_ohm_m2": 6.09, "lowest_plasma_frequency_eV": 5.75, "highest_plasma_frequency_eV": 6.38, "resistivity_times_mean_free_path_along_best_axis_1e-16_ohm_m2": 5.79, "resistivity_times_mean_free_path_along_worst_axis_1e-16_ohm_m2": 6.78, "spin_polarisation_of_current_percent": -20}, "structure": {"cell": {"a": 3.842, "c": 15.461}, "sites": [["Ni", "2a", 0, 0, 0], ["Rh", "2b", 0, 0, 0.5], ["Rh", "4e", 0, 0, 0.2503], ["Pt", "8g", 0, 0.5, 0.1225]], "relaxed_in": "r²SCAN", "starting_structure": "a calculated one from the Alexandria database"}, "ground_state": {"method": "r²SCAN", "program": "dft", "energy_above_hull_meV_per_atom": 18, "magnetic_order": "ferromagnetic"}, "notes_on_the_results": {"notes": ["The plasma frequency is 6.38 eV in the ab plane and 5.75 along c, with a root mean square of 6.18.", "The resistivity times λ is 5.79 × 10⁻¹⁶ Ω m² in the ab plane and 6.78 along c, with a harmonic mean of 6.09.", "The mean plasma frequency is 3.92 eV for the majority spin and 4.78 eV for the minority spin, which add in squares. In these sums the two spins have 0.56 and 0.66 states per eV and atom, with root-mean-square velocities of 3.86 and 4.36 × 10⁵ m/s. With one relaxation time, the current's spin polarisation is 20%, in favour of the minority spin."]}, "run_times": {"this_property": ["r²SCAN single point with band energies, 37 runs (8 atoms, 784 k-points, spin-polarised): from 14 s (bands at 72 k-points) to 38 s (bands at 485 k-points) on 16 vCPUs, summing to 16 min.", "BoltzTraP2, band interpolation and Boltzmann transport, 5 runs (8 atoms): from 9 s (24 bands, 161 irreducible k-points) to 1.7 min (25 bands, 3,159 irreducible k-points) on 4 vCPUs (AMD EPYC), summing to 2.6 min.", "BoltzTraP2, band interpolation and Boltzmann transport (8 atoms, 25 bands, 9,198 irreducible k-points): 12 min on 32 vCPUs (AMD EPYC).", "Together these used 11 vCPU-hours."]}}